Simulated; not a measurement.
{"formula": "C16H12ClFO2S", "space_group": "P-1", "property": "orbital make-up of the electronic states", "method": {"name": "r²SCAN+rVV10, with Löwdin's projections of the states", "program": "our DFT code", "known_error": "In our tests on 61 crystals, our DFT code and VASP agreed within 0.05 eV on a centre and 1 point on a share nine times in ten, but another choice of orbitals often changes a share by 10 to 60% of itself, and typically moves a centre by 0.1 eV, or by 0.3 for an early metal's d and 0.7 for a metal's p."}, "notes": ["Our DFT code projects the states on free atoms' orbitals, made orthogonal by Löwdin's method, and our own script averages over energy, so counts and shares are approximate.", "A shell's centre is the mean energy of the middle 80% of its filled states, over all its element's atoms, and its marks are the means around their 10% and 90% points. Its count includes its share of the bonds, so a formally empty shell has one too.", "What a shell has below the lowest energy that is counted, as in the 2s bands of N, O and F, is left out, so its count can be short.", "Energies are from the valence-band top, and states are counted down to −12 eV. A shell may have gaps between its marks, so its centre is a mean and needn't be a level. Weight in a distant band can pull a mark far out, and the centre too.", "The shares of the highest filled and the lowest empty state are means over any states that are degenerate with them. Those within 0.3 eV can differ, since a flatter band nearby can outweigh that state.", "The rest of the states lies in shells that aren't named, such as most elements' outer s, or in no orbital, as between the atoms.", "The remaining notes are on the crystal's structure and ground state.", "In a crystal of molecules, the gap in r²SCAN+rVV10 was typically 35 to 45% narrower than by G₀W₀ in our tests."], "values": {"filled_shells": {"C 2p": {"electrons_per_atom": 2.8, "centre_eV": -5.12, "lower_mark_eV": -9.6, "upper_mark_eV": -1.1}, "H 1s": {"electrons_per_atom": 0.7, "centre_eV": -5.77, "lower_mark_eV": -10.0, "upper_mark_eV": -3.4}, "O 2p": {"electrons_per_atom": 4.5, "centre_eV": -4.18, "lower_mark_eV": -8.3, "upper_mark_eV": -0.8}, "S 3p": {"electrons_per_atom": 2.8, "centre_eV": -5.24, "lower_mark_eV": -9.1, "upper_mark_eV": -1.1}, "Cl 3p": {"electrons_per_atom": 5.1, "centre_eV": -3.31, "lower_mark_eV": -6.5, "upper_mark_eV": -1.6}, "F 2p": {"electrons_per_atom": 5.3, "centre_eV": -6.28, "lower_mark_eV": -9.5, "upper_mark_eV": -3.5}}, "shares_within_0.3_eV_of_the_valence_band_top_percent": {"C 2p": 83, "O 2p": 6, "S 3p": 3, "Cl 3p": 3, "F 2p": 2, "H 1s": 1, "the rest": 2}, "shares_within_0.3_eV_of_the_conduction_band_bottom_percent": {"C 2p": 86, "O 2p": 6, "F 2p": 2, "S 3p": 2, "H 1s": 1, "the rest": 4}, "shares_of_the_highest_filled_state_percent": {"C 2p": 86, "Cl 3p": 7, "O 2p": 3, "F 2p": 1, "S 3p": 1, "the rest": 1}, "shares_of_the_lowest_empty_state_percent": {"C 2p": 88, "O 2p": 5, "F 2p": 2, "H 1s": 1, "S 3p": 1, "the rest": 4}}, "structure": {"cell": {"a": 7.305, "b": 9.693, "c": 10.655, "alpha": 107.59, "beta": 88.97, "gamma": 110.58}, "sites": [["C", "2i", -0.0012, 0.2808, 0.069], ["C", "2i", 0.0275, 0.8023, 0.3577], ["C", "2i", 0.0262, 0.2514, 0.2804], ["C", "2i", 0.0493, 0.8134, 0.8513], ["C", "2i", 0.1236, 0.4348, 0.1143], ["C", "2i", 0.1525, 0.4069, 0.3306], ["C", "2i", 0.2023, 0.4973, 0.2452], ["C", "2i", 0.2328, 0.4757, 0.4677], ["C", "2i", 0.2483, 0.4179, 0.5686], ["C", "2i", 0.3431, 0.5487, 0.6839], ["C", "2i", 0.3812, 0.6786, 0.6419], ["C", "2i", 0.4006, 0.5696, 0.8148], ["C", "2i", 0.4641, 0.15, 0.1504], ["C", "2i", 0.4773, 0.8311, 0.7199], ["C", "2i", 0.4939, 0.0371, 0.3322], ["C", "2i", 0.4957, 0.7216, 0.8944], ["H", "2i", 0.0163, 0.82, 0.6553], ["H", "2i", 0.0053, 0.2884, 0.7378], ["H", "2i", 0.072, 0.9165, 0.3448], ["H", "2i", 0.1413, 0.7964, 0.4188], ["H", "2i", 0.147, 0.9336, 0.8905], ["H", "2i", 0.1621, 0.5032, 0.0473], ["H", "2i", 0.3075, 0.6153, 0.2812], ["H", "2i", 0.378, 0.4728, 0.8514], ["H", "2i", 0.3694, 0.9837, 0.661], ["H", "2i", 0.3879, 0.9295, 0.2669], ["H", "2i", 0.3874, 0.0341, 0.0836], ["H", "2i", 0.4462, 0.0612, 0.4317], ["O", "2i", 0.311, 0.6347, 0.5124], ["O", "2i", 0.3418, 0.2176, 0.6487], ["S", "2i", 0.1918, 0.2221, 0.558], ["Cl", "2i", 0.4302, 0.2449, 0.941], ["F", "2i", 0.0791, 0.7803, 0.0583]], "relaxed_in": "r²SCAN+rVV10", "starting_structure": "a measured one from the Crystallography Open Database"}, "ground_state": {"method": "r²SCAN+rVV10", "program": "our DFT code", "energy_above_hull_meV_per_atom": 245, "magnetic_order": "none"}, "run_times": {"this_property": ["Our DFT code, r²SCAN+rVV10 single point with density of states (66 atoms, 36 k-points, 336-point k-mesh for the density of states): 3.5 min on 16 vCPUs (Intel Xeon)."]}}